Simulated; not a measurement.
{"material": "amorphous SiO₂/largely crystalline HfO₂ with an oxide layer of 50% Ce and 50% Zr", "family": "dipole layers between amorphous silica and largely crystalline hafnia", "design": {"dopant": "Ce", "codopant": "Zr", "share": 50}, "added_cations_1e14_per_cm2": {"Ce": 3.63, "Zr": 3.63}, "method": "Learned potentials made this structure. NEP89 quenched the two films, and PET-MAD relaxed them, and then, with every mass set to 25 u, melted the middle of the stack at 5000 K, held it at 3200 K for 4.5 ps, cooled it to 1400 K in 9 ps and then to 100 K, and relaxed it. r²SCAN at 500 eV (PAW, Γ point, dipole correction) then relaxed it for up to 12 steps, towards 0.12 eV/Å. Atoms tagged 0 stayed where the potentials put them, and those tagged 2 moved as one body. The undoped stacks' and crystalline oxides' values were calculated beforehand in the DFT code, with the same PAW files. A threshold shift is the vacuum step of a blank, which is the same stack with a layer of HfO₂, less this stack's.", "check_against_measurements": "This method missed its check: for six elements, differences between mean shifts were 0.32 V off, where 0.25 was allowed and predicting no change gives 0.44. That supports a large change's direction, and not its size. The other quantities are unchecked. No measured shift was compared for Ce. No measured shift was compared for Zr.", "limits": "There is no silicon channel, gate metal or fixed charge, and the layer was put at the interface by hand. The potentials have no explicit long-range electrostatics. PET-MAD's energies favour large dipoles more than r²SCAN's do, so it probably exaggerates differences between layers. The slab's free faces can set its gap. The melt's height is fixed by an assumed volume for each oxide, which the added thickness mostly repeats.", "note": "This is one small glass. Its step scatters from glass to glass by 0.6 to 1.2 V, depending on the layer, so only the mean of many is a prediction. A state's shares are as the DFT code divides it among the atoms, and another division would give other shares.", "zero_of_the_shifts": "The blank only adds HfO₂ to HfO₂, which should shift nothing, yet its vacuum step lies 0.26 ± 0.05 V from that of the stack with no layer, for an unknown cause. So the zero of these shifts is unsure by about that much, and those from the blank were mostly more negative than the measured ones.", "threshold_shift_of_all_cells_V": {"mean": -0.404, "standard_error": 0.06, "cells": 124, "mean_from_the_stack_with_no_layer": -0.144}, "r2SCAN": {"vacuum_step_hafnia_less_silica_eV": -1.494, "slab_gap_eV": 1.361, "highest_filled_state_shares": {"O": 0.92, "Si": 0.01, "Hf": 0.02, "Ce": 0.04, "Zr": 0.02}, "lowest_empty_state_shares": {"O": 0.04, "Si": 0.0, "Hf": 0.0, "Ce": 0.96, "Zr": 0.0}, "threshold_shift_V": 0.488, "largest_force_left_eV_per_angstrom": 0.247, "dopants": {"Ce": {"effective_coordination_number": 4.85, "oxygen_bond_angstrom": 2.248, "share_of_its_oxygens_on_Si": 0.14, "share_of_its_oxygens_on_Hf": 0.86}, "Zr": {"effective_coordination_number": 5.73, "oxygen_bond_angstrom": 2.104, "share_of_its_oxygens_on_Si": 0.45, "share_of_its_oxygens_on_Hf": 0.55}}, "Si_O_Si_bridges": 40, "oxygens_on_one_Si": 16, "O_O_bonds": 0}, "structure_from_the_learned_potentials": {"cell_angstrom": [10.5, 10.5, 29.0], "elements": "O Si O Si O O O O O O Si O Si O O O O Si O Si O O O Si O O Si O O O O Si Si Si O O Si O Si O O O O O O O Si Si Si O Si O Si Si O Si O O O O Si O Si Si O O O O O O Si O O Hf O O Hf Hf Hf Hf O Hf O O Hf O Hf Hf Hf Hf O Hf O O O Hf O O Hf Hf O O O O O O O O O O O Hf Hf O O O O O Hf O Hf Hf O Hf Hf O O O Hf O O O O O O O Hf O O O O O O O O O Ce Zr O O O Zr O Ce O O O O O Ce O O Ce Zr O Zr O O", "tags": "011100111010010010100100011001100000111000110001110100000111101111111011211212222112122221111221122112222122121211212221211211122221121111121211111111111111111111111111", "positions_angstrom": [[3.092, 1.121, 7.449], [6.39, 5.052, 15.004], [5.439, 6.043, 9.402], [5.537, 10.397, 12.368], [2.183, 6.984, 5.657], [3.866, 6.94, 7.698], [1.542, 2.201, 9.475], [10.343, 4.696, 9.847], [2.312, 0.965, 11.7], [9.058, 6.115, 8.367], [2.935, 10.165, 10.926], [5.565, 9.463, 7.29], [1.804, 0.98, 8.414], [7.936, 0.175, 14.539], [3.583, 2.873, 5.635], [0.832, 9.074, 6.296], [8.858, 1.537, 12.495], [8.568, 6.41, 6.856], [2.261, 10.236, 9.423], [7.041, 9.083, 7.852], [3.903, 4.361, 7.932], [5.737, 3.622, 14.675], [1.005, 6.893, 7.969], [4.42, 4.039, 6.417], [9.868, 6.897, 5.967], [5.456, 7.806, 11.318], [8.463, 0.052, 13.027], [9.535, 0.22, 5.288], [8.294, 2.97, 7.917], [0.528, 2.843, 11.95], [4.566, 10.336, 11.02], [8.001, 0.454, 5.821], [0.483, 0.132, 6.023], [3.167, 1.306, 5.844], [6.786, 10.088, 5.083], [8.024, 4.979, 6.234], [2.714, 5.123, 11.488], [6.088, 3.981, 11.904], [7.32, 4.992, 12.13], [7.524, 7.674, 7.098], [7.779, 2.079, 5.642], [0.487, 0.898, 7.469], [6.954, 8.446, 9.361], [7.459, 6.19, 11.01], [7.997, 10.326, 7.35], [5.934, 3.531, 6.624], [3.774, 6.914, 6.054], [9.612, 3.455, 8.828], [1.795, 2.364, 11.093], [9.669, 8.657, 15.71], [7.532, 3.424, 6.566], [2.79, 5.732, 9.949], [3.947, 5.738, 8.805], [5.308, 9.598, 5.693], [4.627, 8.132, 5.342], [0.841, 7.464, 6.445], [4.285, 0.281, 5.276], [8.169, 7.144, 17.968], [5.464, 0.001, 18.16], [9.804, 9.603, 13.048], [9.424, 2.764, 11.655], [4.343, 5.45, 5.59], [0.101, 5.592, 8.498], [6.379, 7.127, 10.21], [8.707, 4.131, 12.105], [9.318, 2.424, 10.054], [2.985, 3.48, 11.281], [0.103, 4.144, 7.618], [7.63, 4.8, 16.072], [1.712, 0.873, 5.211], [6.219, 4.962, 19.334], [10.45, 1.42, 19.732], [3.719, 3.207, 21.911], [6.486, 8.44, 18.245], [2.082, 5.33, 16.247], [8.919, 8.454, 23.865], [1.414, 8.448, 18.397], [10.216, 3.203, 23.493], [2.305, 8.455, 22.392], [4.968, 3.203, 23.495], [6.44, 10.203, 22.103], [8.954, 3.051, 16.452], [0.174, 6.695, 14.434], [8.968, 6.702, 21.907], [8.693, 10.322, 16.387], [8.919, 1.456, 23.865], [10.216, 6.702, 23.493], [10.217, 10.202, 23.494], [7.553, 1.453, 22.39], [9.459, 3.16, 19.84], [2.6, 8.401, 20.231], [3.912, 3.175, 19.845], [8.22, 3.131, 18.331], [8.968, 10.202, 21.908], [3.67, 8.456, 23.868], [1.35, 4.855, 14.383], [7.128, 10.17, 12.109], [3.67, 4.96, 23.869], [2.304, 4.956, 22.394], [4.046, 6.817, 19.891], [0.014, 9.973, 18.0], [0.86, 4.953, 23.915], [3.67, 1.456, 23.868], [8.92, 4.955, 23.866], [1.191, 6.705, 22.104], [10.335, 4.987, 19.898], [8.97, 3.203, 21.907], [6.113, 8.452, 23.913], [10.129, 4.239, 15.269], [6.441, 3.203, 22.104], [7.334, 1.571, 16.611], [4.967, 10.202, 23.494], [9.331, 10.126, 19.818], [2.835, 6.709, 18.266], [6.112, 1.453, 23.916], [0.176, 6.65, 17.995], [1.19, 3.203, 22.106], [1.191, 10.205, 22.105], [7.554, 4.953, 22.39], [7.964, 10.245, 18.378], [2.303, 1.454, 22.394], [9.23, 6.778, 19.686], [10.44, 8.38, 19.948], [7.553, 8.454, 22.39], [4.025, 10.315, 19.775], [7.92, 1.481, 20.291], [5.183, 1.308, 13.093], [3.719, 10.204, 21.91], [4.967, 6.702, 23.493], [6.44, 6.703, 22.103], [3.719, 6.706, 21.909], [5.151, 1.541, 20.032], [2.88, 7.343, 14.283], [0.862, 8.454, 23.917], [4.712, 8.329, 17.011], [2.649, 1.491, 20.245], [6.721, 1.612, 18.631], [5.027, 4.967, 20.455], [0.121, 3.403, 17.873], [0.862, 1.452, 23.917], [2.542, 4.946, 20.18], [6.112, 4.952, 23.915], [5.121, 8.546, 19.862], [3.577, 0.664, 15.917], [4.019, 5.636, 12.3], [5.743, 3.567, 18.604], [5.263, 10.364, 15.751], [1.478, 4.96, 18.352], [5.235, 6.066, 15.476], [7.012, 9.066, 16.354], [10.069, 1.389, 16.227], [3.514, 6.958, 16.192], [7.16, 5.662, 13.649], [1.377, 1.391, 17.88], [7.858, 8.412, 20.22], [2.564, 8.823, 11.784], [2.733, 3.228, 18.187], [1.821, 8.368, 16.36], [5.775, 6.366, 18.613], [9.226, 6.557, 16.058], [5.005, 9.298, 13.505], [2.831, 3.61, 13.998], [0.88, 8.67, 14.299], [4.024, 7.684, 12.629], [1.437, 5.471, 12.366], [4.625, 3.232, 13.114], [2.611, 10.157, 18.346], [7.671, 5.045, 20.107]]}, "structure_after_r2SCAN": {"cell_angstrom": [10.5, 10.5, 29.0], "elements": "O Si O Si O O O O O O Si O Si O O O O Si O Si O O O Si O O Si O O O O Si Si Si O O Si O Si O O O O O O O Si Si Si O Si O Si Si O Si O O O O Si O Si Si O O O O O O Si O O Hf O O Hf Hf Hf Hf O Hf O O Hf O Hf Hf Hf Hf O Hf O O O Hf O O Hf Hf O O O O O O O O O O O Hf Hf O O O O O Hf O Hf Hf O Hf Hf O O O Hf O O O O O O O Hf O O O O O O O O O Ce Zr O O O Zr O Ce O O O O O Ce O O Ce Zr O Zr O O", "tags": "011100111010010010100100011001100000111000110001110100000111101111111011211212222112122221111221122112222122121211212221211211122221121111121211111111111111111111111111", "positions_angstrom": [[3.092, 1.121, 7.449], [6.246, 5.673, 14.779], [5.398, 6.089, 9.437], [5.348, 10.704, 12.374], [2.183, 6.984, 5.657], [3.866, 6.94, 7.698], [1.567, 2.226, 9.46], [10.405, 4.683, 9.796], [2.147, 0.992, 11.734], [9.058, 6.115, 8.367], [2.849, 10.215, 10.961], [5.565, 9.463, 7.29], [1.804, 0.98, 8.414], [7.827, 0.556, 14.39], [3.583, 2.873, 5.635], [0.832, 9.074, 6.296], [8.667, 1.821, 12.376], [8.568, 6.41, 6.856], [2.202, 10.24, 9.448], [7.041, 9.083, 7.852], [3.903, 4.361, 7.932], [5.488, 4.256, 14.709], [1.005, 6.893, 7.969], [4.42, 4.039, 6.417], [9.868, 6.897, 5.967], [5.365, 7.888, 11.33], [8.272, 0.351, 12.87], [9.535, 0.22, 5.288], [8.294, 2.97, 7.917], [0.474, 2.935, 11.928], [4.448, 10.56, 11.01], [8.001, 0.454, 5.821], [0.483, 0.132, 6.023], [3.167, 1.306, 5.844], [6.786, 10.088, 5.083], [8.024, 4.979, 6.234], [2.604, 5.23, 11.421], [6.061, 4.154, 11.954], [7.311, 5.161, 12.027], [7.524, 7.674, 7.098], [7.779, 2.079, 5.642], [0.487, 0.898, 7.469], [6.906, 8.521, 9.368], [7.447, 6.332, 10.901], [7.997, 10.326, 7.35], [5.934, 3.531, 6.624], [3.774, 6.914, 6.054], [9.642, 3.463, 8.76], [1.735, 2.419, 11.084], [9.668, 9.254, 15.481], [7.532, 3.424, 6.566], [2.74, 5.751, 9.88], [3.947, 5.738, 8.805], [5.308, 9.598, 5.693], [4.627, 8.132, 5.342], [0.841, 7.464, 6.445], [4.285, 0.281, 5.276], [8.057, 7.727, 17.814], [5.361, 0.582, 17.967], [9.592, 9.884, 12.77], [9.397, 2.952, 11.554], [4.343, 5.45, 5.59], [0.105, 5.597, 8.464], [6.3, 7.229, 10.199], [8.715, 4.346, 11.974], [9.345, 2.462, 9.998], [2.894, 3.565, 11.316], [0.096, 4.165, 7.548], [7.392, 5.576, 15.96], [1.712, 0.873, 5.211], [6.096, 5.594, 19.118], [10.361, 2.025, 19.488], [3.603, 3.854, 21.694], [6.393, 9.036, 18.085], [1.985, 5.874, 16.176], [8.803, 9.101, 23.649], [1.292, 9.076, 18.184], [10.1, 3.849, 23.277], [2.189, 9.102, 22.176], [4.852, 3.85, 23.278], [6.324, 10.85, 21.886], [8.848, 3.66, 16.27], [-0.091, 7.218, 14.148], [8.852, 7.349, 21.691], [8.626, 10.886, 16.221], [8.803, 2.103, 23.648], [10.1, 7.349, 23.276], [10.101, 10.849, 23.278], [7.437, 2.1, 22.173], [9.353, 3.758, 19.625], [2.471, 9.041, 20.017], [3.813, 3.802, 19.638], [8.089, 3.763, 18.125], [8.852, 10.849, 21.691], [3.554, 9.103, 23.652], [1.293, 5.446, 14.26], [6.915, 10.443, 12.04], [3.554, 5.606, 23.653], [2.188, 5.603, 22.177], [3.922, 7.443, 19.69], [-0.106, 10.566, 17.739], [0.744, 5.6, 23.699], [3.554, 2.103, 23.651], [8.804, 5.602, 23.649], [1.075, 7.352, 21.888], [10.21, 5.605, 19.698], [8.854, 3.85, 21.69], [5.997, 9.099, 23.697], [9.994, 4.918, 15.182], [6.325, 3.849, 21.888], [7.241, 2.156, 16.384], [4.851, 10.849, 23.278], [9.243, 10.762, 19.612], [2.686, 7.358, 18.086], [5.996, 2.1, 23.699], [0.048, 7.28, 17.77], [1.074, 3.85, 21.889], [1.075, 10.852, 21.889], [7.438, 5.6, 22.173], [7.864, 10.907, 18.198], [2.187, 2.101, 22.177], [9.134, 7.396, 19.506], [10.338, 9.016, 19.735], [7.437, 9.1, 22.174], [3.907, 10.937, 19.564], [7.822, 2.139, 20.077], [5.011, 1.617, 13.128], [3.603, 10.851, 21.693], [4.851, 7.349, 23.277], [6.324, 7.35, 21.886], [3.603, 7.353, 21.693], [5.051, 2.165, 19.802], [2.523, 7.371, 14.096], [0.746, 9.1, 23.701], [4.616, 8.882, 16.773], [2.554, 2.12, 20.029], [6.619, 2.229, 18.416], [4.924, 5.607, 20.258], [0.002, 4.003, 17.693], [0.746, 2.099, 23.701], [2.438, 5.587, 19.972], [5.996, 5.599, 23.699], [4.993, 9.164, 19.676], [3.478, 1.396, 15.842], [3.919, 5.696, 12.259], [5.62, 4.197, 18.396], [5.117, 10.941, 15.607], [1.343, 5.568, 18.174], [5.095, 6.872, 14.78], [6.985, 9.585, 16.236], [9.946, 2.022, 16.026], [3.306, 7.551, 16.057], [7.184, 5.979, 13.459], [1.31, 2.027, 17.608], [7.745, 9.048, 20.005], [2.591, 8.902, 11.89], [2.605, 3.833, 18.007], [1.813, 8.936, 16.078], [5.623, 6.977, 18.372], [9.052, 7.228, 15.882], [4.847, 9.597, 13.512], [2.653, 4.043, 14.015], [0.779, 9.062, 13.879], [4.177, 7.708, 12.85], [1.299, 5.681, 12.198], [4.47, 3.61, 13.156], [2.487, 10.766, 18.131], [7.541, 5.701, 19.891]]}, "run_times": ["melt and quench of 2 cells with the learned potential PET-MAD, 64 runs (168 atoms): 3,961 to 6,236 s each on 4 vCPUs (AMD EPYC, Intel Xeon).", "r²SCAN relaxation, 126 runs (168 atoms): 419 to 7,261 s each on 16 vCPUs (AMD EPYC, Intel Xeon).", "HSE06 single point, 4 runs (168 atoms): 572 to 2,660 s each on 16 vCPUs (AMD EPYC, Intel Xeon).", "r²SCAN relaxation, with no result as it passed its time limit: 21,604 s on 16 vCPUs (AMD EPYC)."]}